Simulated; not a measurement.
{"guest": "Hf", "face": "Al₃Ti(110)", "about": "Hf in place of Ti, from the face inwards. That bears on whether it gathers at the face of a growing film of Al3Ti, or is buried in it. The face was cut from the crystal with a = 3.83, c = 8.61 Å, with Al outermost.", "method": "Plane-wave PAW DFT in VASP 6.6.1, with its usual datasets at 450 eV. rev-vdW-DF2 made the structures, from the proposals of the learned potential PET-MAD. RPBE, BEEF-vdW and r²SCAN+rVV10 are single points on those, with all lengths scaled to each one's own lattice. The face is an ideal one, in a small cell with no other defect, and energies are electronic unless they say otherwise. The slab is Al42Ti12, 10.8 Å thick with its lowest 18 atoms held, in a cell of 0.70 nm² by 24.3 Å. Its k-mesh is 3×3 for structures and 4×4 shifted for energies, which are extrapolated from a Gaussian smearing of 0.2 eV, and have a dipole correction. The slab's runs have no spin, and each state was tested for a magnet from one start in rev-vdW-DF2. Against rev-vdW-DF2's, lengths are +1.0% in RPBE, +0.1% in BEEF-vdW, -0.4% in r²SCAN+rVV10. The guest is counted from solid Hf, and the atom that it replaces from solid Ti, which needn't be in equilibrium with this compound.", "search": "One Ti atom was replaced in each of 2 of its planes. At each site, PET-MAD relaxed 32 starts up to 1.5 Å off the site, and DFT the lowest one or two that stayed within 2.4 Å of it and left the other atoms on theirs. Any structure in which whole planes of the film had slid was set aside, even if lower, since these values are for the unfaulted film. The guest may be lower between the atoms, on top of the face, or where a neighbour has filled the site, none of which is sought here, and nor is any barrier.", "known_errors": ["Our check against measurements, mostly quoted ones, had only lone atoms in pure metals, with no halogen and only two on a lattice site. It added the interstitials' zero-point energies. For the deepest H's energy against the enthalpy of solution in the bulk, in 14 cases (H), rev-vdW-DF2 was off by a mean 0.11 eV (24% of their mean size), and by 21% in the changes between them, which met our mark. The first figure is 42% in RPBE, 52% in BEEF-vdW and 23% in r²SCAN+rVV10. For the face's state against the deepest, beside the enthalpy of segregation, in 15 cases (C, S, Si and H), rev-vdW-DF2 was off by a mean 0.29 eV (23% of their mean size), and by 56% in the changes between them, which missed our mark. The first figure is 25% in RPBE, 25% in BEEF-vdW and 30% in r²SCAN+rVV10. Those on a lattice site were off by 0.70 eV (50%) and 0.75 eV (79%), against measurements that we had marked beforehand as weak.", "In random samples, the differences between a case's states and tops moved by a mean 0.01 eV (1% of their mean size) and at most 0.10 eV, in 174 cases, with two more k-points each way in rev-vdW-DF2. Lone atoms' formation energies then moved by a mean 0.01 eV (1% of their mean size) and at most 0.14 eV, in 171 cases. The Bader charges' grid wasn't tested.", "Our DFT code, a second code with its own datasets, differed on the energies between states and tops by a mean 0.02 eV (1% of their mean size) and at most 0.14 eV, in 122 cases, and in r²SCAN+rVV10 by a mean 0.02 eV (1% of their mean size) and at most 0.15 eV, in 122 cases. It didn't repeat the formation energies.", "On lattice sites, a larger slab moved those differences in rev-vdW-DF2 by a mean 0.11 eV (13% of their mean size) and at most 0.53 eV, in 18 cases, and the formation energies by a mean 0.09 eV (5% of their mean size) and at most 0.59 eV, in 20 cases.", "Between the atoms, a larger slab moved those differences in rev-vdW-DF2 by a mean 0.08 eV (4% of their mean size) and at most 0.37 eV, in 9 cases, and the formation energies by a mean 0.05 eV (4% of their mean size) and at most 0.20 eV, in 9 cases.", "With three times the starts, on the same potential, 1 of 119 states and 1 of 15 tops were new or over 0.05 eV lower."], "sites": [{"site_under_the_outermost_atoms_Å": 1.3, "the_guest_lies": "in the site", "formation_energy_eV": {"rev-vdW-DF2": 0.11, "RPBE": 0.09, "BEEF-vdW": 0.14, "r²SCAN+rVV10": 0.13, "range": "0.05 eV, 43% of their mean size", "signs": "agree"}, "energy_over_that_at_4.0_Å_eV": {"rev-vdW-DF2": -0.01, "RPBE": -0.02, "BEEF-vdW": -0.01, "r²SCAN+rVV10": -0.02, "range": "0.01 eV, of values near zero", "signs": "too near zero to tell"}, "in_rev-vdW-DF2": {"move_off_the_site_Å": 0.06, "height_over_the_clean_face's_outermost_atoms_Å": -1.19, "nearest_neighbours_Å": {"Al": [2.76, 2.76, 2.8, 2.87, 2.87, 2.87, 2.87, 2.95, 2.95, 2.95, 2.95]}, "bader_charge_e": 0.63, "largest_move_of_a_film_atom_Å": 0.06, "it_and_its_neighbours_Å": "Hf 0.00 0.00 -1.19; Al 2.43 1.29 -1.07; Al -2.43 -1.29 -1.07; Al 0.00 0.00 -3.99; Al 2.25 -1.30 0.03; Al 0.19 2.59 0.03; Al -0.19 -2.59 0.02; Al -2.25 1.30 0.02; Al -2.22 1.28 -2.65; Al 0.19 2.55 -2.65; Al -0.19 -2.55 -2.65; Al 2.22 -1.28 -2.65"}}, {"site_under_the_outermost_atoms_Å": 4.0, "the_guest_lies": "in the site", "formation_energy_eV": {"rev-vdW-DF2": 0.12, "RPBE": 0.12, "BEEF-vdW": 0.15, "r²SCAN+rVV10": 0.14, "range": "0.03 eV, 23% of their mean size", "signs": "agree"}, "in_rev-vdW-DF2": {"move_off_the_site_Å": 0.04, "height_over_the_clean_face's_outermost_atoms_Å": -3.98, "nearest_neighbours_Å": {"Al": [2.76, 2.76, 2.77, 2.91, 2.91, 2.91, 2.91, 2.91, 2.91, 2.91, 2.91, 2.98]}, "bader_charge_e": 0.58, "largest_move_of_a_film_atom_Å": 0.11, "it_and_its_neighbours_Å": "Hf 0.00 0.00 -3.98; Al 2.44 1.29 -3.95; Al -2.44 -1.29 -3.95; Al 0.00 0.00 -6.76; Al -2.22 1.28 -5.36; Al 0.19 2.56 -5.36; Al -0.19 -2.56 -5.36; Al 2.22 -1.28 -5.36; Al 2.23 -1.29 -2.62; Al -0.19 -2.57 -2.62; Al -2.23 1.29 -2.62; Al 0.19 2.57 -2.62; Al 0.00 0.00 -1.00"}}], "doubts": ["Some of these results are doubtful; see the notes after them."], "notes_on_the_results": {"doubts": ["The state at 4.0 Å may be a magnet, as its test with spin gave no usable energy."]}, "run_times": ["rev-vdW-DF2 single points on a crystal at several volumes in VASP, 3 runs (2 to 4 atoms): 280 to 546 s each on 16 vCPUs (AMD EPYC, Intel Xeon).", "RPBE single points on a crystal at several volumes in VASP, 3 runs (2 to 4 atoms): 37 to 63 s each on 16 vCPUs (AMD EPYC).", "BEEF-vdW single points on a crystal at several volumes in VASP, 3 runs (2 to 4 atoms): 448 to 553 s each on 16 vCPUs (AMD EPYC).", "r²SCAN+rVV10 single points on a crystal at several volumes in VASP, 3 runs (2 to 4 atoms): 160 to 334 s each on 16 vCPUs (AMD EPYC, Intel Xeon).", "a search with the learned potential PET-MAD, 3 runs (54 atoms): 29 to 58 s each on 16 vCPUs (AMD EPYC).", "rev-vdW-DF2 relaxation of a slab in VASP, with the learned potential PET-MAD choosing the steps, 4 runs (54 atoms): 456 to 758 s each on 16 vCPUs (AMD EPYC, Intel Xeon).", "rev-vdW-DF2 single point on a slab in VASP, with Bader's charges by critic2, 3 runs (54 atoms): 473 to 1,061 s each on 16 vCPUs (AMD EPYC).", "RPBE, BEEF-vdW and r²SCAN+rVV10 single points on a slab in VASP, 3 runs (54 atoms): 1,676 to 2,364 s each on 16 vCPUs (AMD EPYC).", "rev-vdW-DF2 test for spin in VASP, 3 runs (54 atoms): 953 to 4,151 s each on 16 vCPUs (AMD EPYC)."]}